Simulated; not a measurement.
{"formula": "Ga7AlAs8", "space_group": "F-43m", "property": "a dopant's or impurity's charge states, levels and formation energy", "of": {"defect": "K on Ga's site", "site": ["Ga", "24g", 0.0002, 0.25, 0.25]}, "series": ["Guests on Ga's site in Ga7AlAs8 (F-43m)", "K on Ga's site in different crystals"], "results": {"r²SCAN": {"method": {"name": "r²SCAN supercell at one k-point, searched from several starting structures in PBEsol, corrected for its size, and set against HSE06's band edges, with the energies of the states that are stable or nearly so from a larger supercell of 128 atoms at four k-points", "program": "VASP 6.6.1 for the supercells and the alignment of the band edges, and our DFT code for the host's permittivities, gap in HSE06 and competing phases, with our own scripts for the search, the relaxations and the size correction", "known_error": "As it's run here, against 16 measured levels of s and p elements on a site (12 in Si or Ge), this method was 0.09 eV off on average, or 7% of the gap (34% at worst), where guessing mid-gap is 31% off. That passed our mark. It gave no value for 2 more. The tests of the method as it's run here weren't blind: the calculation, and our rules for which values count, were refined after results on those cases had been seen, though nothing was fitted to them. Formation energies were checked only for 8 interstitial 3d metals in Si, and were 0.43 eV (16%) from measured ones on average, and mostly too low.", "formation_energies": "They are VASP's, all shifted by under 0.01 eV, which is our DFT code's difference from it on single points at a charge of −1, each with its own elements. That is because VASP's PAW files here are lighter."}, "values": {"host_band_gap_in_HSE06_eV": 1.48, "stable_charges": [0, -1, -2], "further_charges_may_be_stable": true, "transition_levels": [{"charges": "0/-1", "above_valence_band_eV": null, "below_conduction_band_eV": null}, {"charges": "-1/-2", "above_valence_band_eV": 0.87, "below_conduction_band_eV": 0.61}], "formation_energy_with_fermi_level_at_valence_band_top_eV": {"0": null, "-1": 4.34, "-2": 5.22}, "formation_energy_with_fermi_level_in_mid_gap_eV": 3.6, "growth_for_these_energies": {"favours_the_defect": "most", "chemical_potentials_from_elements_at_0_K_eV": {"K": -1.08, "Ga": -0.71}, "in_equilibrium_with": ["solid GaAs from the Materials Project", "solid K₃As₇ from the Materials Project", "solid K₂Ga₂As₃ from the Materials Project"]}, "unpaired_electrons": {"0": 0, "-1": 1, "-2": 0}, "capture_of_a_carrier": {"check_of_the_relaxation_energy": {"method": "r²SCAN in VASP, on its own structures, corrected for each cell's size", "in_the_first_supercell_at_one_k_point_eV": 0.25, "in_128_atoms_with_four_k_points_eV": 0.18, "note": "With those four the defect's level is a partly filled band, which can hide a real Jahn–Teller distortion, so that cell's value may itself be too low.", "doubt": "With the atoms held in the first supercell, that method's carrier may be mixed with its band, so that value isn't settled."}, "doubt": "In r²SCAN a larger supercell with four k-points makes the relaxation energy 28% lower. With those four the defect's level is a partly filled band, which can hide a real Jahn–Teller distortion, so that cell's value may itself be too low. Neither cell's value is known to be right. This capture's own is the first cell's, so it and the distance, Huang–Rhys factor, barrier and emission that go with it can't be trusted. The zero-phonon line doesn't depend on it.", "charge_before": -2, "captures": "hole", "zero_phonon_line_eV": 0.87, "relaxation_energy_eV": null, "mean_phonon_energy_meV": null, "huang_rhys_factor": null, "classical_barrier_to_nonradiative_capture_eV": null, "emission_peak_if_radiative_eV": null, "emission_width_at_300_K_eV": null}}, "bader_charges": {"method": "Bader's partition of r²SCAN's density in our DFT code, on VASP's structures and spins, in units of e. They are usually much smaller than formal charges.", "by_the_cell's_charge": {"0": {"guest": 0.72, "atom_that_it_replaces": 0.77, "nearest_neighbours": [{"element": "Ga", "count": 3, "mean_charge": 0.73, "in_the_perfect_crystal": 0.77}, {"element": "Al", "count": 1, "mean_charge": 2.08, "in_the_perfect_crystal": 2.11}, {"element": "As", "count": 4, "mean_charge": -0.92, "in_the_perfect_crystal": -0.94}]}, "−1": {"guest": 0.72, "atom_that_it_replaces": 0.77, "nearest_neighbours": [{"element": "As", "count": 4, "mean_charge": -0.99, "in_the_perfect_crystal": -0.94}]}, "−2": {"guest": 0.72, "atom_that_it_replaces": 0.77, "nearest_neighbours": [{"element": "Ga", "count": 2, "in_the_perfect_crystal": 0.77}, {"element": "As", "count": 4, "mean_charge": -1.03, "in_the_perfect_crystal": -0.94}]}}}, "second_code": {"method": "Our DFT code repeated the stable states in r²SCAN as single points on VASP's structures and spins, with its own PAW files and its own energies of the elements. It then searched each for a lower electronic state, with the spin free and the atoms held. The structures, the band edges, any change in a larger supercell and any hydrogen-like estimate are taken from the first calculation, so those aren't checked.", "levels_above_valence_band": {"(−1/−2)": {"VASP_eV": 0.87, "dft_eV": 0.87, "difference_as_percent_of_the_gap": -0.1}}, "formation_energy_from_the_elements_in_mid_gap": {"VASP_eV": 3.23, "dft_eV": 3.23, "difference_as_percent": -0.1}, "search_by_charge": {"0": "It found no state more than 0.05 eV lower.", "−1": "It found no state more than 0.05 eV lower.", "−2": "It found no state more than 0.05 eV lower."}}, "g0w0": {"method": "Our DFT code ran G₀W₀ from r²SCAN, without spin–orbit coupling, on the host's own cell, with a k-mesh of 2×2×2, and on the defect's closed shells, with the supercell's 64 sites and one k-point. A closed shell's quasiparticle gives the level with the atoms held, and our own code corrects that for the cell's size, taking its charge as a point. VASP's energy of the relaxation that follows is added where an electron leaves, and subtracted where one arrives. A level that takes several electrons at once is the mean of its steps. These levels weren't converged in the cell's size or checked against measurements, and a d or f level can depend strongly on the functional from which G₀W₀ starts.", "host's_gap_eV": 1.55, "levels": {"(−1/−2)": {"r²SCAN's_level_as_percent_of_HSE06's_gap": 59, "G₀W₀'s_level_above_its_valence_band_eV": 0.93, "as_percent_of_its_gap": 60, "steps": [{"from_charge": -2, "to_charge": -1, "G₀W₀'s_level_with_the_atoms_held_eV": 0.6, "r²SCAN's_relaxation_energy_eV": 0.25, "further_fall_to_the_orientation_as_found_eV": 0.15, "note": "That relaxation is to the final state as relaxed again from its copy nearest the initial structure. The further fall is probably an artefact of this supercell and its k-point. It enters the level as a relaxation does, since the larger supercell's change counts from the orientation as found.", "change_in_a_larger_supercell_eV": -0.07, "doubt": "With the atoms held in the first supercell, the carrier may be mixed with its band, so this relaxation energy isn't settled, and the level is less sure."}]}}}}, "HSE06": {"method": {"name": "HSE06 supercell at one k-point, with the atoms relaxed from where r²SCAN left them after a search in PBEsol, and also from where the other hybrid did, and corrected for its size, with r²SCAN's changes of energy in a larger supercell of 128 atoms at four k-points", "program": "Our DFT code, after the semilocal runs in VASP 6.6.1, with our own scripts for the search, the relaxations and the size correction", "known_error": "As it's run here, against 18 measured levels of s and p elements on a site (13 in Si or Ge), this method was 0.08 eV off on average, or 9% of the gap (36% at worst), and mostly too high, where guessing mid-gap is 32% off. That passed our mark. The tests of the method as it's run here weren't blind: the calculation, and our rules for which values count, were refined after results on those cases had been seen, though nothing was fitted to them."}, "values": {"host_band_gap_eV": 1.48, "stable_charges": [0, -1, -2], "further_charges_may_be_stable": true, "transition_levels": [{"charges": "0/-1", "above_valence_band_eV": 0.54, "below_conduction_band_eV": 0.95}, {"charges": "-1/-2", "above_valence_band_eV": 0.8, "below_conduction_band_eV": 0.69}]}}, "DD-RSH-CAM": {"method": {"name": "DD-RSH-CAM supercell at one k-point, with the atoms relaxed from where r²SCAN left them after a search in PBEsol, and also from where the other hybrid did, and corrected for its size, with r²SCAN's changes of energy in a larger supercell of 128 atoms at four k-points", "program": "Our DFT code, after the semilocal runs in VASP 6.6.1, with our own scripts for the search, the relaxations and the size correction", "known_error": "As it's run here, against 16 measured levels of s and p elements on a site (13 in Si or Ge), this method was 0.10 eV off on average, or 10% of the gap (42% at worst), and mostly too high, where guessing mid-gap is 31% off. That passed our mark. It gave no value for 2 more. The tests of the method as it's run here weren't blind: the calculation, and our rules for which values count, were refined after results on those cases had been seen, though nothing was fitted to them."}, "values": {"host_band_gap_eV": 1.71, "stable_charges": [0, -1, -2], "further_charges_may_be_stable": true, "transition_levels": [{"charges": "0/-1", "above_valence_band_eV": 0.56, "below_conduction_band_eV": 1.15}, {"charges": "-1/-2", "above_valence_band_eV": 0.89, "below_conduction_band_eV": 0.82}]}}}, "formation_energy_from_the_elements_in_mid_gap": {"about": "The guest comes from its element at 0 K, and any atom that it replaces returns to its own, so no compound limits their chemical potentials. The Fermi level is in the middle of HSE06's gap, and each method has its own lowest charge there. The elements have r²SCAN's structures and magnetic orders in each method, but for weak moments and moves worth under 0.05 eV, and any change that r²SCAN found in a larger supercell is added in each. Unless it's noted otherwise, the r²SCAN and rev-vdW-DF2 values are VASP's, shifted by our DFT code's difference from it on single points in r²SCAN. The HSE06 value comes from the same code and supercells as its levels, with no dispersion forces. The rev-vdW-DF2 value comes from single points in VASP on r²SCAN's structures and spins, at each charge within 0.5 eV of the lowest in r²SCAN. HSE06's and rev-vdW-DF2's formation energies haven't been checked against measurements.", "r²SCAN": {"program": "VASP, shifted towards our DFT code", "charge": -1, "energy_eV": 3.23}, "HSE06": {"program": "our DFT code", "charge": -1, "energy_eV": 3.65, "by_charge_with_fermi_level_at_valence_band_top_eV": {"0": 3.86, "−1": 4.4, "−2": 5.19}}, "rev-vdW-DF2": {"program": "VASP, shifted towards our DFT code", "charge": -1, "energy_eV": 2.9}, "agreement": {"on_the_sign": "they agree", "spread_eV": 0.75, "spread_as_percent_of_the_mean_size": 23}}, "explaining_quantities": {"about": "These are for the first supercell, and the charges that came out stable, except those whose energy is only an estimate. Each functional relaxes from the last one's structure, and stops once it's predicted to gain under 8 meV more (16 in r²SCAN, after its first step), so distances may be a few hundredths of an Å off its own minimum, or still the last one's. One k-point can split bonds that should be equal, by as much as 6% for a soft centre in a narrow gap, and so a splitting of that size doesn't show a real distortion. A guest's move off its site may be false too. Orbitals are Kohn–Sham ones at the supercell's one k-point, which misses the band edges, and count from that functional's own valence-band top with no correction for the cell's charge, so they aren't transition levels. The nearest atoms needn't all be bonded.", "host_band_edges_on_r²SCAN's_structure_with_the_mean_potentials_aligned": {"r²SCAN": {"valence_band_top_eV": 0.0, "conduction_band_bottom_eV": 1.06}, "HSE06": {"valence_band_top_eV": -0.17, "conduction_band_bottom_eV": 1.31}}, "host_static_permittivity_in_r²SCAN_principal_values": [13.1, 13.1, 13.1], "r²SCAN": {"moments_and_shares": "within VASP's atomic spheres", "nearest_atoms_of_the_replaced_atom_Å": {"As": [2.45, 2.46, 2.46, 2.46]}, "by_charge": {"0": {"is_settled": false, "nearest_atoms_Å": {"As": [2.84, 2.84, 3.1, 3.12, 3.53], "Ga": [3.41, 3.42, 3.43], "Al": [3.44]}, "guest_off_its_site_Å": 1.2, "largest_move_of_a_host_atom_Å": 0.85, "the_cell's_moment_μB": 0, "highest_filled_orbital": {"eV": -0.02, "percent_on_the_guest": 3}, "lowest_empty_orbital": {"eV": 0.53, "percent_on_the_guest": 4}}, "-1": {"nearest_atoms_Å": {"As": [2.84, 2.85, 3.03, 3.03], "Ga": [3.49, 3.49, 3.49], "Al": [3.51]}, "guest_off_its_site_Å": 1.03, "largest_move_of_a_host_atom_Å": 0.84, "the_cell's_moment_μB": 1, "moment_on_the_guest_μB": 0.02, "highest_filled_orbital": {"eV": 0.35, "percent_on_the_guest": 4}, "lowest_empty_orbital": {"eV": 0.81, "percent_on_the_guest": 4}}, "-2": {"nearest_atoms_Å": {"As": [2.87, 2.89, 2.92, 3.0], "Ga": [3.32, 3.47], "Al": [3.58]}, "guest_off_its_site_Å": 0.91, "largest_move_of_a_host_atom_Å": 1.29, "the_cell's_moment_μB": 0, "highest_filled_orbital": {"eV": 0.19, "percent_on_the_guest": 4}, "lowest_empty_orbital": {"eV": 1.64, "percent_on_the_guest": 0}}}}, "HSE06": {"moments_and_shares": "Hirshfeld's and Voronoi's, in our DFT code", "nearest_atoms_of_the_replaced_atom_Å": {"As": [2.45, 2.46, 2.46, 2.46]}, "by_charge": {"0": {"nearest_atoms_Å": {"As": [2.83, 2.83, 3.04, 3.06], "Ga": [3.47, 3.47, 3.49], "Al": [3.5]}, "guest_off_its_site_Å": 1.1, "largest_move_of_a_host_atom_Å": 0.83, "the_cell's_moment_μB": 0, "highest_filled_orbital": {"eV": -0.1, "percent_on_the_guest": 2}, "lowest_empty_orbital": {"eV": 0.91, "percent_on_the_guest": 5}}, "-1": {"nearest_atoms_Å": {"As": [2.84, 2.85, 3.01, 3.02], "Ga": [3.49, 3.5, 3.51], "Al": [3.52]}, "guest_off_its_site_Å": 1.02, "largest_move_of_a_host_atom_Å": 0.85, "the_cell's_moment_μB": 1, "moment_on_the_guest_μB": 0.05, "highest_filled_orbital": {"eV": 0.3, "percent_on_the_guest": 4}, "lowest_empty_orbital": {"eV": 1.07, "percent_on_the_guest": 5}}, "-2": {"nearest_atoms_Å": {"As": [2.85, 2.89, 2.89, 2.96], "Ga": [3.35, 3.47]}, "guest_off_its_site_Å": 0.89, "largest_move_of_a_host_atom_Å": 1.28, "the_cell's_moment_μB": 0, "highest_filled_orbital": {"eV": 0.11, "percent_on_the_guest": 3}, "lowest_empty_orbital": {"eV": 2.05, "percent_on_the_guest": 0}}}}, "DD-RSH-CAM": {"moments_and_shares": "Hirshfeld's and Voronoi's, in our DFT code", "nearest_atoms_of_the_replaced_atom_Å": {"As": [2.46, 2.46, 2.46, 2.46]}, "by_charge": {"0": {"nearest_atoms_Å": {"As": [2.84, 2.84, 3.06, 3.07, 3.53], "Ga": [3.42, 3.43, 3.44], "Al": [3.44]}, "guest_off_its_site_Å": 1.19, "largest_move_of_a_host_atom_Å": 0.85, "the_cell's_moment_μB": 0, "highest_filled_orbital": {"eV": -0.03, "percent_on_the_guest": 3}, "lowest_empty_orbital": {"eV": 0.92, "percent_on_the_guest": 4}}, "-1": {"nearest_atoms_Å": {"As": [2.84, 2.84, 2.99, 3.0], "Ga": [3.48, 3.49, 3.5], "Al": [3.51]}, "guest_off_its_site_Å": 1.04, "largest_move_of_a_host_atom_Å": 0.84, "the_cell's_moment_μB": 1, "moment_on_the_guest_μB": 0.05, "highest_filled_orbital": {"eV": 0.34, "percent_on_the_guest": 4}, "lowest_empty_orbital": {"eV": 1.19, "percent_on_the_guest": 5}}, "-2": {"nearest_atoms_Å": {"As": [2.85, 2.88, 2.9, 2.96], "Ga": [3.34, 3.45]}, "guest_off_its_site_Å": 0.91, "largest_move_of_a_host_atom_Å": 1.29, "the_cell's_moment_μB": 0, "highest_filled_orbital": {"eV": 0.14, "percent_on_the_guest": 4}, "lowest_empty_orbital": {"eV": 2.15, "percent_on_the_guest": 0}}}}}, "structure": {"host": {"relaxed_in": "r²SCAN", "relaxed_by": "our DFT code", "cell": {"a": 11.34}, "sites": [["Ga", "4a", 0, 0, 0], ["Ga", "24g", 0.0002, 0.25, 0.25], ["Al", "4b", 0.5, 0.5, 0.5], ["As", "16e", 0.3751, 0.3751, 0.3751], ["As", "16e", 0.875, 0.875, 0.875]], "starting_structure": "an ordered model of a disordered alloy, made by putting other elements into a structure from the Materials Project or the Crystallography Open Database and relaxing it with the learned potential PET-OMat"}, "defect_in_r²SCAN": {"supercell_vectors_Å": [[0.0, 11.34, 0.0], [-11.34, 0.0, 0.0], [0.0, 0.0, 11.34]], "the_16_nearest_atoms_from_the_guest_by_charge_Å": {"0, not settled": [["As", -1.99, -0.52, -1.96], ["As", 1.95, -0.54, 1.99], ["As", 1.27, 2.52, -1.28], ["As", -1.31, 2.52, 1.3], ["Ga", 2.98, -1.66, 0.06], ["Ga", -0.07, -1.67, -2.99], ["Ga", -2.99, -1.68, -0.03], ["Al", 0.03, -1.69, 2.99], ["As", 1.37, -2.94, -1.38], ["As", -1.4, -2.96, 1.4], ["Ga", 2.76, 1.31, -2.78], ["Ga", -2.8, 1.31, 2.79], ["Ga", 2.9, 1.44, 2.9], ["Ga", -2.93, 1.45, -2.92], ["Ga", -0.01, -4.44, 0.0], ["As", 4.24, -0.18, -1.42]], "-1": [["As", -1.93, -0.79, -1.93], ["As", 1.93, -0.78, 1.94], ["As", -1.31, 2.39, 1.33], ["As", 1.34, 2.38, -1.32], ["Ga", -2.95, -1.86, -0.01], ["Ga", 0.0, -1.85, -2.96], ["Ga", 2.97, -1.84, 0.03], ["Al", 0.04, -1.87, 2.97], ["As", 1.42, -3.16, -1.39], ["As", -1.39, -3.17, 1.41], ["Ga", -2.78, 1.15, 2.8], ["Ga", 2.8, 1.15, -2.79], ["Ga", -2.89, 1.17, -2.9], ["Ga", 2.92, 1.16, 2.89], ["As", -4.23, -0.35, 1.44], ["As", -1.41, -0.35, 4.25]], "-2": [["As", 0.75, -1.83, 2.08], ["As", 1.48, 1.86, -1.64], ["As", -2.16, -1.75, -0.89], ["As", -2.05, 1.1, 1.89], ["Ga", 2.26, -0.3, -2.42], ["Ga", 2.24, 2.6, 0.54], ["Al", -0.7, 2.59, -2.37], ["Ga", 2.12, -3.16, 0.63], ["Ga", -0.78, -3.15, -2.28], ["As", 3.54, -1.74, -0.87], ["Ga", 2.13, -0.39, 3.41], ["As", 0.72, -1.74, -3.7], ["As", 3.54, 1.08, 1.98], ["Ga", -3.56, -0.39, -2.29], ["Ga", -0.75, 2.5, 3.36], ["Ga", -3.52, 2.5, 0.6]]}}}, "notes": {"on all the methods": ["Charges from 0 to −2 were calculated, in a supercell of 64 atoms whose images lie 11.3 Å apart. There, at one mean-value k-point, away from Γ, VASP relaxed 64 defect structures with PBEsol, and then, with r²SCAN, the best at each charge that the defect held. A relaxation stops, often at its first step in the second functional, once it is predicted to gain under 4 meV more in the first or 8 meV in the second (16 after its first step), and that gain is counted. One that runs out of steps may have up to 50 meV left. The size correction (after Kumagai and Oba) uses a static permittivity of 13.1. Of the structures in PBEsol, 36 began from random distortions on the reported site, at charges of 0, −1 and −2. Where PBEsol left other forms near the best there, the lowest few were relaxed in r²SCAN too. Last, four in PBEsol began from the best structure of a nearby charge. That stage found no clearly lower state that is counted. Since the first supercell's size can decide between close structures, seven more of them, at charges of 0, −1 and −2, were relaxed in r²SCAN in a larger one too. No clearly lower state came of that. Each of two sites of Ga had its own search through the charges. The numbers here are for the site Ga2, on which the defect costs least in r²SCAN, to within 0.05 eV, at a charge of 0.", "No run was made at a positive charge, since the search stops where PBEsol shows no level of the defect's own for more holes, so such a state isn't ruled out.", "The levels on the other site are only for information, and are from r²SCAN's energies in the first supercell, counted from HSE06's valence-band top. On Ga1 it costs 0.03 eV more in mid-gap, and has (0/−1) at 0.68 eV; (−1/−2) at 0.93 eV.", "This K has no valence electron left to give once the defect's charge is −2, so at 0 the further holes are on the host's atoms.", "Only the nearest neighbours are listed, so longer bonds may be left out.", "An element's sites are numbered in the order in which the structure lists them.", "Every value leaves out spin–orbit coupling, which in r²SCAN narrows the host's gap by 0.10 eV (10%).", "The host was relaxed with its symmetry kept. On a coarser k-mesh that both codes took, VASP's gap with the supercell's PAW files differs from our DFT code's in HSE06 by −0.015 eV (−1.0%), and in DD-RSH-CAM by −0.066 eV (−3.8%). The conduction-band bottom is set by our DFT code's gap, so depths below it from VASP's cells would change by as much against VASP's own.", "DD-RSH-CAM's share of exact exchange comes from the electronic permittivity in r²SCAN, and wasn't made self-consistent. Fitted to the screening in the random-phase approximation on r²SCAN's bands, its inverse range is 1.20 Å⁻¹.", "The search can still miss a lower structure. In 91 settled defects of a random sample, twelve further random starting structures at each charge that they held lowered the least energy at some Fermi level by over 0.1 eV in 11, in r²SCAN's first supercell. The median of those falls was 0.4 eV (17% of the gap), and the largest 1.9 eV. Counting unstable charges too, 27 of 424 states fell by over 0.1 eV. This record's values include no such further random structures.", "To scale any error here, 0.1 eV is 6.7% of this crystal's gap in HSE06. The tests and other runs of ours that the methods' notes cite mostly used earlier builds of the programs."], "on r²SCAN": ["Aligned by the mean electrostatic potential, HSE06's valence-band top lies 0.17 eV below r²SCAN's, and its conduction-band bottom 0.25 eV above r²SCAN's, whose gap is 1.06 eV with the supercell's settings. Unless it is said below, a deep level stays put while those edges move, so its depth changes by that edge's shift.", "With r²SCAN, VASP also relaxed the states that are stable or nearly so in a larger supercell, of 128 atoms whose images lie 16.0 Å apart, and corrected them likewise. That changed their energies by +0.33 eV at 0, +0.20 eV at −1 and +0.13 eV at −2. In that cell they and the perfect crystal were last relaxed with four k-points in place of one, which by itself changed their energies by up to 0.11 eV. The results include those changes, while the structures and the relaxation that follows a capture are the first cell's. Any other charge takes the change of the nearest one that was repeated. Counting from the valence-band top, the first cell alone gave (0/−1) at 0.65 eV; (−1/−2) at 0.94 eV. Not all of that is settled. A still larger cell might move (0/−1) and the formation energy by up to as much again, either way.", "It isn't clear whether one of its orbitals shifts with a band edge from r²SCAN to HSE06, which leaves its acceptor level (between 0.17 and 0.52 eV above the valence-band top) unsettled.", "At a charge of −2, it has 4 As at 2.87 to 3.00 Å and 2 Ga at 3.32 to 3.47 Å, where Ga had 4 As at 2.46 Å, and lies 0.9 Å off the site, and one As atom has moved 1.3 Å away from the defect's site. At a charge of −1, with one unpaired electron and 57% of the atoms' spin on two As, it has 4 As at 2.84 to 3.03 Å, where Ga had 4 As at 2.46 Å, and lies 1.0 Å off the site, and 2 As atoms have moved 0.8 Å away from the defect's site. At a charge of 0, it has 4 As at 2.84 to 3.12 Å, 3 Ga at 3.42 Å and 1 Al at 3.44 Å, where Ga had 4 As at 2.46 Å, and lies 1.2 Å off the site, and 2 As atoms have moved 0.8 to 0.9 Å away from the defect's site.", "These energies put the crystal 2 meV per atom above its competing phases of other formulas, which is within the functional's error, so it is taken as level with them, which narrows the chemical potentials' range or fixes them.", "At a charge of −2 the defect can capture a hole from the valence-band top, which frees 0.87 eV. The atoms then move, by 10.0 amu^½ Å in mass-weighted distance. Any error in HSE06's gap passes into these energies. The two charges' structures weren't found in matching places and orientations, and copies that are alike in the crystal can differ in energy in this supercell at its one k-point. So the final state was relaxed again from its copy nearest the initial structure, and ended 0.15 eV higher. The forces lead towards that copy, so the distance above is to it. With the atoms held, the captured hole's level lies near its band as the supercell's own run has that, which needn't be at the edge from which these energies count. So it may be mixed with that band's states, which would weaken the forces, and the relaxation energy, the phonons' energy, the Huang–Rhys factor, the barrier and any emission aren't settled. In our tests of an earlier version of this method in GaN, emission peaks were 0.15 to 0.9 eV too low, or 4 to 26% of its gap. In r²SCAN a larger supercell with four k-points makes the relaxation energy 28% lower. With those four the defect's level is a partly filled band, which can hide a real Jahn–Teller distortion, so that cell's value may itself be too low. Neither cell's value is known to be right. This capture's own is the first cell's, so it and the distance, Huang–Rhys factor, barrier and emission that go with it can't be trusted. The zero-phonon line doesn't depend on it.", "These numbers aren't settled, and are only for information. With the Fermi level at the valence-band top, the formation energy came out at 3.83 eV at a charge of 0. Counted from the valence-band top, the runs put the level (0/−1) at 0.52 eV.", "The supercell's shape and volume were held, and the strain around this K reaches its images, so the formation energies may be too high or too low.", "The chemical potentials rest on energies at 0 K in r²SCAN, by our DFT code, of the elements, the host and any competing phases, each relaxed within its symmetry and searched for lower magnetic states in small cells. Those phases were picked from lists of known and predicted crystals by earlier calculations and learned potentials' estimates, so one may have been missed. Unmeasured cells that seem to be only the host with a little of the guest weren't counted.", "The potentials depend on a compound of which our lists have no measured structure. If it isn't really so stable, the defect would usually cost less."], "on HSE06": ["Our DFT code then relaxed the perfect cell and four of the defect's structures in HSE06, on the same lattice. The perfect cell's atoms hardly moved. The valence-band top and the gap of 1.48 eV are HSE06's by our DFT code for the crystal's own cell, whose atoms were relaxed likewise, but on a k-mesh and with its symmetry kept. That hardly changed the gap.", "At each structure's end our DFT code searched for a lower electronic state, with the net spin free. The atoms were held in that search, so it can miss a state that is lower only once they have moved. At a charge of 0 the state that counts is that search's, with opposed moments and no net spin, and lies 0.07 eV below the state with no net spin from which the search began, which is part of its gain on relaxing.", "At a charge of 0 the defect was also relaxed from the structure and spin that it has in DD-RSH-CAM, which gave no clearly lower state that it holds tightly.", "With r²SCAN, VASP also relaxed the states that are stable or nearly so in a larger supercell, of 128 atoms whose images lie 16.0 Å apart, and corrected them likewise. That changed their energies by +0.33 eV at 0, +0.20 eV at −1 and +0.13 eV at −2. In that cell they and the perfect crystal were last relaxed with four k-points in place of one, which by itself changed their energies by up to 0.11 eV. HSE06 wasn't run in that cell, and its energies at those charges are given the same changes. A still larger cell might move a level by up to as much again, either way. Any other charge takes the change of the nearest one that was repeated.", "As the Fermi level rises through the gap, the defect's charge goes from 0 to −1, then −2. (0/−1) lies 0.54 eV above the valence-band top and 0.95 eV below the conduction-band bottom. (−1/−2) lies 0.80 eV above the valence-band top and 0.69 eV below the conduction-band bottom. No positive state was found to be stable in the gap.", "Counting from the valence-band top, the study from r²SCAN's energies, in the same gap, has (0/−1) at 0.52 eV; (−1/−2) at 0.87 eV. Not all of that study's levels are settled.", "At a charge of −2, it has 4 As at 2.85 to 2.96 Å and 2 Ga at 3.35 to 3.47 Å, where Ga had 4 As at 2.46 Å, and lies 0.9 Å off the site, and one As atom has moved 1.3 Å away from the defect's site. At a charge of −1, with one unpaired electron and 55% of the atoms' spin on two As, it has 4 As at 2.84 to 3.02 Å, where Ga had 4 As at 2.46 Å, and lies 1.0 Å off the site, and 2 As atoms have moved 0.8 Å away from the defect's site. At a charge of 0, it has 4 As at 2.83 to 3.06 Å, where Ga had 4 As at 2.46 Å, and lies 1.1 Å off the site, and 2 As atoms have moved 0.8 Å away from the defect's site.", "The defect's own relaxation in HSE06 gained 0.09 eV at 0, 0.00 eV at −1 and 0.01 eV at −2.", "At a charge of −2 the defect can capture a hole from the valence-band top, which frees 0.80 eV. Its luminescence isn't settled, since in one parabola the forces would account for under half of the relaxation within the cell (as where a bond forms or breaks, or more rarely where one k-point sets the two states' unlike orientations apart in energy). The atoms then move, by 11.0 amu^½ Å in mass-weighted distance. Any error in HSE06's gap passes into these energies. The two charges' structures weren't found in matching places and orientations, and copies that are alike in the crystal can differ in energy in this supercell at its one k-point. So the final state was relaxed again from its copy nearest the initial structure, and ended 0.11 eV higher.", "The search can miss holes that are trapped on separate anions, and the hybrid was given a further start for them only where its notes say so, on one choice of atoms. So a state with several holes may lie lower than any here, by some tenths of an eV or more, which would move or add levels on the valence band's side."], "on DD-RSH-CAM": ["Our DFT code then relaxed the perfect cell and four of the defect's structures in DD-RSH-CAM, on the same lattice. The perfect cell's atoms moved by up to 0.01 Å, which gained 0.00 eV, and the defect's structures were given the same moves beforehand. The valence-band top and the gap of 1.71 eV are DD-RSH-CAM's by our DFT code for the crystal's own cell, whose atoms were relaxed likewise, but on a k-mesh and with its symmetry kept. That hardly changed the gap. DD-RSH-CAM's share of exact exchange falls from 100% at short range to 9% at long range, which is the inverse of the crystal's electronic permittivity, and is half way between at 0.4 Å.", "At each structure's end our DFT code searched for a lower electronic state, with the net spin free. The atoms were held in that search, so it can miss a state that is lower only once they have moved. For the states that count it found none more than 0.03 eV lower.", "At a charge of 0 the defect was also relaxed from the structure and spin that it has in HSE06, which gave no clearly lower state that it holds tightly.", "With r²SCAN, VASP also relaxed the states that are stable or nearly so in a larger supercell, of 128 atoms whose images lie 16.0 Å apart, and corrected them likewise. That changed their energies by +0.33 eV at 0, +0.20 eV at −1 and +0.13 eV at −2. In that cell they and the perfect crystal were last relaxed with four k-points in place of one, which by itself changed their energies by up to 0.11 eV. DD-RSH-CAM wasn't run in that cell, and its energies at those charges are given the same changes. A still larger cell might move a level by up to as much again, either way. Any other charge takes the change of the nearest one that was repeated.", "As the Fermi level rises through the gap, the defect's charge goes from 0 to −1, then −2. (0/−1) lies 0.56 eV above the valence-band top and 1.15 eV below the conduction-band bottom. (−1/−2) lies 0.89 eV above the valence-band top and 0.82 eV below the conduction-band bottom. No positive state was found to be stable in the gap.", "Counting from the valence-band top, the study from r²SCAN's energies, in HSE06's gap of 1.5 eV, has (0/−1) at 0.52 eV; (−1/−2) at 0.87 eV. That puts (0/−1) 0.97 eV and (−1/−2) 0.61 eV below HSE06's conduction-band bottom. Not all of that study's levels are settled.", "At a charge of −2, it has 4 As at 2.85 to 2.96 Å and 2 Ga at 3.34 to 3.45 Å, where Ga had 4 As at 2.46 Å, and lies 0.9 Å off the site, and one As atom has moved 1.3 Å away from the defect's site. At a charge of −1, with one unpaired electron and 55% of the atoms' spin on two As, it has 4 As at 2.84 to 3.00 Å, where Ga had 4 As at 2.46 Å, and lies 1.0 Å off the site, and 2 As atoms have moved 0.8 Å away from the defect's site. At a charge of 0, it has 4 As at 2.84 to 3.07 Å, 3 Ga at 3.43 Å and 1 Al at 3.44 Å, where Ga had 4 As at 2.46 Å, and lies 1.2 Å off the site, and 2 As atoms have moved 0.8 Å away from the defect's site.", "The defect's own relaxation in DD-RSH-CAM gained 0.02 eV at 0, 0.01 eV at −1 and 0.02 eV at −2.", "At a charge of −2 the defect can capture a hole from the valence-band top, which frees 0.89 eV. Its luminescence isn't settled, since in one parabola the forces would account for under half of the relaxation within the cell (as where a bond forms or breaks, or more rarely where one k-point sets the two states' unlike orientations apart in energy). The atoms then move, by 11.3 amu^½ Å in mass-weighted distance. Any error in DD-RSH-CAM's gap passes into these energies. The two charges' structures weren't found in matching places and orientations, and copies that are alike in the crystal can differ in energy in this supercell at its one k-point. So the final state was relaxed again from its copy nearest the initial structure, and ended 0.15 eV higher.", "The search can miss holes that are trapped on separate anions, and the hybrid was given a further start for them only where its notes say so, on one choice of atoms. So a state with several holes may lie lower than any here, by some tenths of an eV or more, which would move or add levels on the valence band's side."]}, "run_times": ["HSE06 single point, with a search for lower states, in our DFT code, 2 runs (64 atoms): 180 to 2,082 s each on 8 vCPUs (AMD EPYC, Intel Xeon).", "HSE06 relaxation, with a search for lower states, in our DFT code, 6 runs (64 atoms): 117 to 2,169 s each on 8 vCPUs (AMD EPYC, Intel Xeon).", "HSE06 band edges of the host in our DFT code, 2 runs (16 atoms): 17 to 40 s each on 16 vCPUs (AMD EPYC, Intel Xeon).", "HSE06 relaxation of the host's own cell in our DFT code (16 atoms): 37 s on 16 vCPUs (Intel Xeon).", "DD-RSH-CAM single point, with a search for lower states, in our DFT code, 2 runs (64 atoms): 259 to 639 s each on 8 vCPUs (AMD EPYC, Intel Xeon).", "DD-RSH-CAM relaxation, with a search for lower states, in our DFT code, 6 runs (64 atoms): 169 to 1,695 s each on 8 vCPUs (AMD EPYC, Intel Xeon).", "DD-RSH-CAM band edges of the host in our DFT code (16 atoms): 20 s on 16 vCPUs (AMD EPYC).", "DD-RSH-CAM relaxation of the host's own cell in our DFT code (16 atoms): 61 s on 8 vCPUs (AMD EPYC).", "DD-RSH-CAM band edges of the host in our DFT code (16 atoms): 48 s on 8 vCPUs (AMD EPYC).", "HSE06 single point of a reference in our DFT code, 2 runs (1 to 4 atoms): 9 to 23 s each on 8 vCPUs (AMD EPYC).", "r²SCAN single point, with a search for lower states, in our DFT code, 4 runs (64 atoms): 52 to 213 s each on 8 vCPUs (AMD EPYC, Intel Xeon).", "r²SCAN single point of a reference in our DFT code, 2 runs (1 to 4 atoms): 4 to 6 s each on 8 vCPUs (AMD EPYC, Intel Xeon).", "G₀W₀ of the host in our DFT code (16 atoms): 36 s on 16 vCPUs (Intel Xeon).", "G₀W₀ of a doped supercell in our DFT code (64 atoms): 218 s on 16 vCPUs (AMD EPYC)."]}